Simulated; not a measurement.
{"formula": "NbMn2", "space_group": "P6_3/mmc", "property": "relaxed structure and formation energy", "method": {"name": "r²SCAN", "program": "dft", "known_error": "On magnetic metals in our tests, it missed measured formation enthalpies by 0.08 eV per atom and volumes by 2% on average. Its competing phases and elements may have used one too. Put on one zero, their energies agreed within 0.13 meV per atom in nine of ten, but about one magnetic run in fifty ended in another state."}, "notes": ["A learned potential took the relaxation's first steps, and DFT finished it. No distortion of lower symmetry was looked for, except any that an order of spins or orbitals brings, so the crystal may be unstable against one.", "The hull is built from a list of measured and predicted phases of these elements, in the same method. Most of those were relaxed by a learned potential and then loosely by DFT, which in a few left the potential's cell as it was.", "In our tests the cohesive energies of 22 transition metals missed by 0.4 eV per atom on average, and a compound carries its elements' errors in proportion.", "The states at the Fermi level are averaged over about 0.1 eV.", "A label such as Mn1 counts that element's sites, in the structure's order.", "The formation energy is relative to bcc Nb and antiferromagnetic δ-Mn (lower in r²SCAN than its usual form).", "The relaxed crystal is itself among the listed phases, one from the Materials Project.", "A non-collinear magnetic order, of which none was calculated, may be lower.", "r²SCAN can give a metal moments that are too large, or that the real one lacks, and can choose the wrong order."], "caution": "Some of these results are doubtful; see the notes after them.", "values": {"formation_energy_eV_per_atom": -0.055, "energy_above_hull_meV_per_atom": 0, "cohesive_energy_eV_per_atom": 4.35, "band_gap_eV": 0.0, "states_at_fermi_level_per_eV_per_atom": 0.78, "unenhanced_sommerfeld_coefficient_mJ_per_K2_per_mol_of_atoms": 1.83, "density_g_per_cm3": 7.65, "volume_Å3_per_atom": 14.68, "magnetic_order": "antiferromagnetic", "kind_of_order_is_decided_in_this_method": true, "net_moment_μB_per_formula_unit": 0.0, "dimensions_of_bonding": 3, "is_polar": false, "nearest_neighbours_Å": {"Mn–Mn": 2.44, "Nb–Mn": 2.91}, "neighbours": {"Nb": "12 Mn (6 at 2.91, 3 at 2.93 and 3 at 2.96 Å) and 4 Nb (1 at 2.91 and 3 at 3.11 Å)", "Mn1": "6 Mn at 2.51 Å and 6 Nb at 2.96 Å [icosahedron]", "Mn2": "6 Mn (2 at 2.44, 2 at 2.51 and 2 at 2.59 Å) and 6 Nb (4 at 2.91 and 2 at 2.93 Å) [icosahedron]"}, "lowest_mixture_of_other_formulas": [{"formula": "NbMn", "space_group": "R-3m", "share_of_atoms": 0.667, "formation_energy_eV_per_atom": -0.027, "structure_is_by_analogy": true}, {"formula": "Mn", "share_of_atoms": 0.333}], "energy_above_that_mixture_meV_per_atom": -38}, "measured": ["The measured enthalpy of formation is −0.156 eV per atom, at 298 K, by drop calorimetry, taken here to be of the form with space group P6_3/mmc (quoted by Yan et al., Journal of Alloys and Compounds, 2021).", "Measurements find no magnetic order, down to 3 K, from the magnetic susceptibility, on a polycrystal (Yan et al., Journal of Alloys and Compounds, 2021).", "The measured melting point is 1788 K, by differential thermal analysis (Yan et al., Journal of Alloys and Compounds, 2021).", "A measured enthalpy of formation is usually for about 298 K, and from the elements in their standard states. It includes zero-point motion and the heat that the compound and its elements take up from 0 K, which a calculated formation energy leaves out.", "Measured: formation enthalpy -45.2 kJ/mol (at 298 K, by drop calorimetry).", "Measured: formation enthalpy -45.04 kJ/mol, or -0.1556 eV/atom (C14 Laves, MgZn2-type, 298 K, drop isoperibolic calorimetry in Ni bath).", "Measured: formation enthalpy -45.2 kJ/mol, or -0.156 eV per atom (at 298 K, by drop calorimetry)."], "structure": {"cell": {"a": 5.028, "c": 8.046}, "sites": [["Nb", "4f", "1/3", "2/3", 0.069], ["Mn", "2a", 0, 0, 0], ["Mn", "6h", 0.8282, 0.6564, 0.25]], "relaxed_in": "r²SCAN", "before_relaxation": {"source": "a calculated one from the Materials Project", "space_group": "P6_3/mmc", "cell": {"a": 5.088, "c": 7.937}, "sites": [["Nb", "4f", "1/3", "2/3", 0.0601], ["Mn", "2a", 0, 0, 0], ["Mn", "6h", 0.8302, 0.6604, 0.25]]}}, "notes_on_the_results": {"notes": ["Another structure of this formula, in space group Ama2, lies 18 meV per atom above the crystal.", "In its magnetic order, a distortion strains the crystal by up to 1.3% and shifts atoms by up to 0.08 Å, which is averaged out in the structure that is given."]}, "run_times": {"relaxation_and_ground_state": ["r²SCAN single point, 3 runs (12 atoms, spin-polarised): from 16 s (75 k-points) to 34 s (320 k-points, light settings) on 4 vCPUs (AMD EPYC), summing to 83 s.", "r²SCAN single point (12 atoms, 320 k-points, spin-polarised, light settings): 1.8 min on 16 vCPUs (AMD EPYC).", "r²SCAN relaxation, with its SCF unconverged (12 atoms, 320 k-points, spin-polarised, 2 steps): 80 s on 16 vCPUs (AMD EPYC).", "r²SCAN relaxation (12 atoms, 320 k-points, spin-polarised, 12 steps): 9.3 min on 16 vCPUs (AMD EPYC).", "r²SCAN single point, 6 runs (12 atoms, 320 k-points, light settings): from 10 s to 34 s (spin-polarised) on 4 vCPUs (AMD EPYC), summing to 2.0 min.", "r²SCAN single point, 25 runs (spin-polarised): from 11 s to 40 s (both of those: 12 atoms, 320 k-points, light settings) on 16 vCPUs (AMD EPYC), summing to 8.7 min.", "r²SCAN single point, with its SCF unconverged (12 atoms, 320 k-points, spin-polarised, light settings): 3.6 min on 4 vCPUs (AMD EPYC).", "r²SCAN relaxation, 4 runs (spin-polarised): from 27 s (12 atoms, 320 k-points, 7 steps) to 58 s (12 atoms, 320 k-points, 8 steps) on 16 vCPUs (AMD EPYC), summing to 2.7 min.", "r²SCAN single point with band energies (24 atoms, 240 k-points, bands at 137 k-points, spin-polarised): 72 s on 16 vCPUs (AMD EPYC).", "Together these used 7.1 vCPU-hours."]}}